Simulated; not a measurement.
{"title": "On Mo(110) with an adatom, one Mo atom takes 2 acac", "sort": "ligands on a metal's adatom", "process": "A model of a step in thermal atomic layer etching. Materials and reagents are varied systematically, so this pair needn't be a known or workable etch.", "surface": "Mo(110) with an adatom. The reacting atom is the added Mo. It starts with 4 Mo as neighbours.", "notation": "Each energy is that of its equation's right side less the left, so it's negative where energy is released. What isn't in square brackets is a gas. acac is acetylacetonate.", "series": [{"series": "On metals with an adatom, a metal atom takes 2 acac", "what_changes": "the surface", "here": "Mo(110) with an adatom"}, {"series": "On Mo(110) with an adatom, one Mo atom takes 2 of an anionic ligand", "what_changes": "the ligand", "here": "acac"}, {"series": "On Mo(110) with an adatom, one Mo atom takes one acac after another", "what_changes": "their number", "here": 2}], "method": {"slab": "The slab was cut from the crystal at r²SCAN+rVV10's lattice, with 3 atomic layers, of which the lowest is held at the bulk's places. One further atom sits where the crystal would go on. For this record DFT relaxed all but the 25 held atoms of the slab's 76 (Mo₇₆), in a periodic cell of 15.72 by 13.61 Å at 55° (1.75 nm²) that is 25 Å high.", "dft": "Plane-wave PAW DFT in our DFT code, with a cutoff of 570 eV (around which the plane waves fade out), a 3×3 mesh of k-points centred on Γ, Gaussian smearing of 0.1 eV and a dipole correction. Each gas is one molecule in a box, at the same cutoff. Structures were converged on r²SCAN+rVV10's own forces, to 0.03 eV/Å unless a doubt says otherwise, by our optimiser, in which a learned potential only chooses the next point. Each energy is then a single point with a search for lower electronic states, magnetic ones included. The values in rev-vdW-DF2 and RPBE are such single points on r²SCAN+rVV10's structures, and not those methods' own minima or saddles. RPBE has no dispersion term, so can put a state that dispersion binds, as it does a large adsorbed molecule, far too high.", "search": "Each changed surface was searched with the potential PET-MAD-S 1.6, learned from r²SCAN without spin, with D3(BJ) added, in 144 relaxations from random starts, short hot dynamics and ligands placed anew. The lowest forms were then annealed and ranked again by a second learned potential, for further starts. Only forms in which every ligand is whole and bonded to the reacting atom, and no other metal atom has moved by over 1.6 Å, were counted. Each ligand also had to be no more than 0.3 Å further from the adatom than from the terrace. More starts were then made from these states' forms and their relatives' (with other ligands, or more or fewer, on this slab or a like one), and most were first relaxed and ranked with a second learned potential. Such a start led DFT to the given form of [the surface with 1 acac on its Mo atom]. This record's counts and times leave out that ranking, and the starts that weren't kept. Molecules' shapes and spins were searched with the learned potential OrbMol-v2. DFT relaxed the lowest one or few of each, and its own lowest is given. A lower form may exist.", "crystal": "The bulk crystal is Mo in the space group Im-3m, relaxed in r²SCAN+rVV10, with a 21×21×21 mesh of k-points."}, "known_errors": ["This sort of step hasn't been checked against measurements on surfaces.", "A search with twice the effort and another seed led DFT to a form of one of the changed surfaces over 0.1 eV lower in 11 of 46 repeated cases (by up to 1.33 eV). Those repeats were made without any deeper search. On halides, slabs with 1.5 to 2.1 times the atoms changed 12 cases' energies by 0.076 eV on average (2.1% of their mean size), and by at most 0.22. VASP, on the same structures and where it found the same total moments, changed 26 cases' energies by 0.035 eV on average (1.3% of their mean size), and by at most 0.18. A finer k-mesh changed 24 cases' energies by 0.007 eV on average (0.2% of their mean size), and by at most 0.08.", "Molecules and crystals passed our check of the changes between like cases, against measured or tabulated enthalpies, which include the vibrations that these energies lack. r²SCAN+rVV10's mean errors, with their shares of the enthalpies' mean size, were 0.17 eV (5%) for 19 sublimations of halides, 0.10 eV (9%) for 13 gaseous dimers and adducts, 0.31 eV (33%) for 9 gas reactions that each exchange two to four F for Cl (half of it from InF₃ alone) and 0.33 eV (35%) for 4 reactions that form gaseous acetylacetonates. In the first two groups its values mostly lie above the enthalpies. On r²SCAN+rVV10's structures the four shares were 4, 8, 50 and 52% in HSE06-D3(BJ); 11, 10, 39 and 46% in rev-vdW-DF2; 43, 42, 41 and 53% in RPBE; 4, 5, 35 and 24% in ωB97M-V.", "Energies are electronic ones, extrapolated to no smearing, with no zero-point, thermal or entropy terms and no spin–orbit coupling. They hold for this slab and coverage, and the slab's size wasn't varied for this case.", "These are differences between minima. No barrier was calculated, nor any decomposition of the ligands, and each gas is the one written molecule, though some would condense or form larger ones."], "values": [{"quantity": "energy to take up the last ligand from its acid", "definition": "[the surface with 1 acac on its Mo atom] + Hacac → [the surface with 2 acac on its Mo atom] + 0.5 H₂", "eV": {"r²SCAN+rVV10": -4.27, "rev-vdW-DF2": -3.75, "RPBE": -1.6}, "agreement": "The 2 methods with dispersion agree on the sign, and span 0.52 eV, or 12% of r²SCAN+rVV10's value. RPBE, without dispersion, has the same sign as r²SCAN+rVV10."}, {"quantity": "energy for the atom to leave with its ligands", "definition": "[the surface with 2 acac on its Mo atom] → [the surface without its Mo atom] + Mo(acac)₂", "eV": {"r²SCAN+rVV10": 7.76, "rev-vdW-DF2": 7.54, "RPBE": 3.22}, "agreement": "The 2 methods with dispersion agree on the sign, and span 0.22 eV, or 3% of r²SCAN+rVV10's value. RPBE, without dispersion, has the same sign as r²SCAN+rVV10."}, {"quantity": "energy of the whole removal from this site", "definition": "[the starting surface] + 2 Hacac → [the surface without its Mo atom] + Mo(acac)₂ + H₂", "eV": {"r²SCAN+rVV10": 0.43, "rev-vdW-DF2": 1.09, "RPBE": 0.84}, "agreement": "The 2 methods with dispersion agree on the sign, and span 0.66 eV, or 153% of r²SCAN+rVV10's value. RPBE, without dispersion, has the same sign as r²SCAN+rVV10."}, {"quantity": "energy of the whole removal from the bulk crystal", "definition": "[one Mo atom's share of the bulk crystal] + 2 Hacac → Mo(acac)₂ + H₂", "eV": {"r²SCAN+rVV10": 1.36, "rev-vdW-DF2": 1.97, "RPBE": 1.61}, "agreement": "The 2 methods with dispersion agree on the sign, and span 0.61 eV, or 45% of r²SCAN+rVV10's value. RPBE, without dispersion, has the same sign as r²SCAN+rVV10."}], "notes": ["In the search for the surface with 1 acac on its Mo atom, the learned potential met a form 1.54 eV below the given one, in which a ligand broke up or bonded to another atom than a metal's, and which DFT didn't calculate. That form was passed over, so the state may be metastable.", "In the surface with 1 acac on its Mo atom one acac has a Bader charge of -1.8, so the surface has reduced it, and it's no longer a plain singly charged anion.", "In the search for the surface with 2 acac on its Mo atom, the learned potential met a form 0.60 eV below its own lowest, in which a ligand broke up or bonded to another atom than a metal's, and which DFT didn't calculate. That form was passed over, so the state may be metastable.", "In the surface with 2 acac on its Mo atom one acac has a Bader charge of -1.8, so the surface has reduced it, and it's no longer a plain singly charged anion."], "states": {"about": "All of these are r²SCAN+rVV10's, unless a key names another method. An atom's number is its place in the cell, and a bonded neighbour is any atom within about 1.3 times the sum of the covalent radii. Atoms' moments are Hirshfeld's. Where a molecule has no bound empty level, its LUMO is a state of its box. A d band's centre is taken from 10 eV below the Fermi level to 5 eV above. The dipole is the whole cell's, and is positive where its positive end is on top. Numbers differ from state to state. Positions are those of the reacting atom, its ligands and their bonded neighbours, or of the atoms around a vacancy, with the vacuum along +z.", "each": [{"state": "the starting surface", "formula": "Mo₇₆", "bonded_neighbours_Å": {"Mo76": "Mo63 2.39, Mo64 2.39, Mo68 2.76, Mo59 2.76"}, "bonds_that_tie_it_to_the_surface_Å": {"Mo76": [2.39, 2.39, 2.76, 2.76]}, "bader_charges_e": {"Mo76": -0.08}, "work_function_eV": 4.55, "d_band_centres_from_the_fermi_level_eV": {"Mo76": -0.06}, "dipole_e_Å": 0.25, "positions_Å": "Mo59 11.00 2.27 10.39; Mo63 9.42 4.45 10.30; Mo64 12.59 4.45 10.30; Mo68 11.00 6.63 10.39; Mo76 11.00 4.45 12.09"}, {"state": "the surface with 1 acac on its Mo atom", "formula": "Mo₇₆C₅H₇O₂", "other_starts_relaxed_by_dft_lie_higher_by_eV": [0.12, 0.12, 0.35], "bonded_neighbours_Å": {"Mo76": "O83 2.20, Mo63 2.36, Mo59 2.47, Mo64 2.56, Mo68 3.26"}, "bonds_that_tie_it_to_the_surface_Å": {"Mo76": [2.36, 2.47, 2.56, 3.26]}, "ligands'_bonds_to_metal_atoms_Å": ["acac: O77–Mo68 2.10, O77–Mo72 2.15, C78–Mo73 2.19, C80–Mo69 2.54, C80–Mo73 2.43, C81–Mo69 2.23, O83–Mo64 2.15, O83–Mo68 2.18, O83–Mo76 2.20"], "rise_from_its_starting_place_Å": 0.02, "bader_charges_e": {"Mo76": 0.23, "O77": -1.15, "O83": -1.18, "sum over the ligands": -1.82}, "work_function_eV": 4.16, "d_band_centres_from_the_fermi_level_eV": {"Mo76": -0.12}, "dipole_e_Å": 0.61}, {"state": "the surface with 2 acac on its Mo atom", "formula": "Mo₇₆C₁₀H₁₄O₄", "other_starts_relaxed_by_dft_lie_higher_by_eV": [0.0, 0.0], "bonded_neighbours_Å": {"Mo76": "O91 2.08, O77 2.08, O97 2.10, O83 2.10, Mo63 2.55, Mo64 2.55, Mo59 2.95, Mo68 2.95"}, "bonds_that_tie_it_to_the_surface_Å": {"Mo76": [2.55, 2.55, 2.95, 2.95]}, "ligands'_bonds_to_metal_atoms_Å": ["acac: O77–Mo63 2.12, O77–Mo76 2.08, C78–Mo58 2.45, C80–Mo58 2.23, O83–Mo59 2.14, O83–Mo76 2.10", "acac: O91–Mo64 2.12, O91–Mo76 2.08, C92–Mo69 2.45, C94–Mo69 2.23, O97–Mo68 2.14, O97–Mo76 2.10"], "rise_from_its_starting_place_Å": 0.19, "bader_charges_e": {"Mo76": 1.22, "O77": -1.17, "O83": -1.16, "O91": -1.17, "O97": -1.16, "sum over the ligands": -3.66}, "moments_muB": {"cell": 0.84, "Mo76": 0.89, "O77": 0.03, "O83": 0.02, "O91": 0.03, "O97": 0.02}, "work_function_eV": 3.55, "d_band_centres_from_the_fermi_level_eV": {"Mo76": -0.41}, "dipole_e_Å": 1.2, "positions_Å": "Mo54 9.45 0.02 10.38; Mo58 7.84 2.22 10.43; Mo59 11.01 2.19 10.38; Mo62 6.27 4.44 10.33; Mo63 9.40 4.51 10.29; Mo64 12.61 4.38 10.29; Mo65 15.74 4.46 10.33; Mo68 10.99 6.70 10.38; Mo69 14.17 6.68 10.43; Mo73 12.56 8.87 10.38; Mo76 11.00 4.44 12.28; O77 8.94 4.65 12.36; C78 7.92 3.70 12.39; C79 6.67 4.27 12.97; C80 8.21 2.32 12.63; C81 9.49 1.66 12.37; C82 9.62 0.28 12.97; O83 10.68 2.38 12.48; H84 6.92 4.87 13.85; H85 5.95 3.49 13.25; H86 6.13 5.03 12.34; H87 7.47 1.75 13.17; H88 10.55 0.23 13.54; H89 9.70 -0.63 12.29; H90 8.77 0.04 13.61; O91 13.07 4.24 12.36; C92 14.09 5.20 12.38; C93 15.34 4.63 12.97; C94 13.79 6.58 12.63; C95 12.52 7.24 12.37; C96 12.38 8.61 12.97; O97 11.32 6.51 12.48; H98 16.06 5.40 13.25; H99 15.88 3.86 12.34; H100 15.08 4.02 13.85; H101 14.53 7.14 13.17; H102 12.34 9.53 12.29; H103 13.22 8.84 13.63; H104 11.44 8.67 13.52"}, {"state": "Hacac", "formula": "C₅H₈O₂", "bonded_neighbours_Å": {"H1": "O8 1.03"}, "bader_charges_e": {"H1": 0.65, "O8": -1.2}}, {"state": "H₂", "formula": "H₂", "bonded_neighbours_Å": {"H1": "H2 0.74"}, "bader_charges_e": {"H1": 0.0, "H2": 0.0}}, {"state": "the surface without its Mo atom", "formula": "Mo₇₅", "work_function_eV": 4.85, "dipole_e_Å": 0.0}, {"state": "Mo(acac)₂", "formula": "MoC₁₀H₁₄O₄", "other_starts_relaxed_by_dft_lie_higher_by_eV": [0.0, 0.5], "bonded_neighbours_Å": {"Mo1": "O16 2.07, O8 2.08, O22 2.08, O2 2.08"}, "bader_charges_e": {"Mo1": 1.51, "O2": -1.24, "O8": -1.24, "O16": -1.24, "O22": -1.24}, "moments_muB": {"molecule": 4.0, "Mo1": 3.42}, "homo_lumo_gap_eV": {"r²SCAN+rVV10": 1.3}, "positions_Å": "Mo1 10.51 8.00 11.01; O2 10.91 8.50 12.99; C3 10.08 8.80 13.91; C4 10.70 9.12 15.24; C5 8.69 8.86 13.77; C6 7.98 8.58 12.59; C7 6.48 8.67 12.59; O8 8.50 8.25 11.47; H9 9.96 9.38 15.99; H10 11.41 9.94 15.12; H11 11.27 8.25 15.58; H12 8.11 9.13 14.64; H13 6.08 8.98 13.55; H14 6.06 7.70 12.32; H15 6.16 9.38 11.82; O16 10.10 7.51 9.04; C17 10.93 7.22 8.11; C18 10.30 6.91 6.78; C19 12.32 7.18 8.25; C20 13.03 7.44 9.42; C21 14.53 7.36 9.42; O22 12.51 7.76 10.55; H23 9.71 7.77 6.45; H24 9.61 6.08 6.90; H25 11.04 6.67 6.02; H26 12.89 6.92 7.37; H27 14.93 7.09 8.45; H28 14.85 6.62 10.16; H29 14.95 8.32 9.73"}]}, "run_times": ["r²SCAN+rVV10 relaxation in our DFT code, with the learned potential PET-MAD choosing the steps, 8 runs (76 to 104 atoms): 625 to 2,435 s each on 32 vCPUs (AMD EPYC, AMD EPYC 9755, Intel Xeon).", "r²SCAN+rVV10 single point in our DFT code, with a search for lower electronic states, 8 runs (76 to 104 atoms): 680 to 1,638 s each on 32 vCPUs (AMD EPYC, AMD EPYC 9755, Intel Xeon).", "rev-vdW-DF2 single point in our DFT code, with a search for lower electronic states, 2 runs (75 to 76 atoms): 564 to 715 s each on 16 vCPUs (AMD EPYC).", "RPBE single point in our DFT code, with a search for lower electronic states, 2 runs (75 to 76 atoms): 452 to 505 s each on 16 vCPUs (AMD EPYC, Intel Xeon).", "search for low forms with the learned potential PET-MAD and D3(BJ), 3 runs (75 to 104 atoms): 1,471 to 1,965 s each on 16 vCPUs (AMD EPYC).", "anneals by molecular dynamics, and relaxations with a learned potential, and not DFT, 3 runs (75 to 104 atoms): 107 to 160 s each on one shared H100.", "rev-vdW-DF2 single point in our DFT code, with a search for lower electronic states, 2 runs (90 to 104 atoms): 310 to 630 s each on 32 vCPUs (AMD EPYC, AMD EPYC 9755).", "RPBE single point in our DFT code, with a search for lower electronic states, 2 runs (90 to 104 atoms): 212 to 627 s each on 32 vCPUs (AMD EPYC, AMD EPYC 9755).", "search for a molecule's low forms with the learned potential OrbMol-v2, 3 runs (2 to 29 atoms): 16 to 657 s each on 8 vCPUs (AMD EPYC).", "r²SCAN+rVV10 relaxation of a molecule in our DFT code, with the learned potential OrbMol-v2 choosing the steps, 5 runs (2 to 29 atoms): 10 to 676 s each on 16 vCPUs (AMD EPYC, Intel Xeon).", "r²SCAN+rVV10 single point of a molecule in our DFT code, with a search for lower electronic states, 2 runs (2 to 15 atoms): 37 to 48 s each on 8 vCPUs (AMD EPYC).", "rev-vdW-DF2 single point of a molecule in our DFT code, with a search for lower electronic states, 2 runs (2 to 15 atoms): 16 to 30 s each on 8 vCPUs (AMD EPYC).", "RPBE single point of a molecule in our DFT code, with a search for lower electronic states, 2 runs (2 to 15 atoms): 8 to 18 s each on 8 vCPUs (AMD EPYC).", "r²SCAN+rVV10 relaxation in our DFT code, with the learned potential PET-MAD choosing the steps (75 atoms): 216 s on 16 vCPUs (AMD EPYC).", "r²SCAN+rVV10 single point in our DFT code, with a search for lower electronic states (75 atoms): 1,522 s on 16 vCPUs (Intel Xeon).", "r²SCAN+rVV10 single point of a molecule in our DFT code, with a search for lower electronic states, 3 runs (29 atoms): 111 to 311 s each on 16 vCPUs (AMD EPYC, Intel Xeon).", "rev-vdW-DF2 single point of a molecule in our DFT code, with a search for lower electronic states (29 atoms): 73 s on 16 vCPUs (AMD EPYC).", "RPBE single point of a molecule in our DFT code, with a search for lower electronic states (29 atoms): 44 s on 16 vCPUs (AMD EPYC).", "r²SCAN+rVV10 single point of the bulk crystal in our DFT code, with a search for lower electronic states (1 atoms): 14 s on 16 vCPUs (AMD EPYC).", "rev-vdW-DF2 single point of the bulk crystal in our DFT code, with a search for lower electronic states (1 atoms): 10 s on 16 vCPUs (AMD EPYC).", "RPBE single point of the bulk crystal in our DFT code, with a search for lower electronic states (1 atoms): 9 s on 16 vCPUs (AMD EPYC)."]}